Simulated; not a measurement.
{"formula": "TmPt3", "space_group": "Pm-3m", "property": "optical response and colour of a metal", "method": {"name": "r²SCAN", "program": "our DFT code", "known_error": "In our tests on 21 metals, its reflectance near 633 nm missed the measured one by 4 percentage points in the median, but by 19 to 28 in copper, TiN and AuAl₂, and in an earlier test by 38 in VN."}, "notes": ["The spectrum is that of independent particles, without local fields or spin–orbit coupling. The free electrons' damping isn't calculated, but taken as 0.1 eV. The transitions between bands are smeared by 0.1 eV, and their lifetimes, which would smooth peaks and dips, are left out.", "A reflectance is a flat surface's at normal incidence, and the colour is that of its mirror reflection in daylight. They and ε are means over polarisations. The film is free-standing and has that mean ε, and the sunlight is AM1.5G. The sphere is far smaller than the wavelength, and a value for a range is a mean over photon energy.", "The 4f electrons of Tm are held in the core, so every transition from or to them is missing.", "The lowest plasmon is taken as the first energy at which ε₁ rises through zero with an ε₂ under 2, or under 5 if that zero is sharp. The strongest peak of energy loss can lie far higher. Over 8 eV ε₁ often grazes zero, so the plasmon can be many eV wide, and another zero could have counted. Its energy hasn't been tested against measurement.", "The remaining notes are on the crystal's structure and ground state.", "Tm is calculated as trivalent, with its 4f electrons held in the core, so their moment and levels are left out. Its PAW file is pslibrary's, regenerated with an added f projector that was set by agreement with VASP.", "The ground state's values with spin–orbit coupling are our DFT code's without it, plus the changes that VASP finds in r²SCAN, since our DFT code can't add it with our PAW files that hold 4f electrons in the core."], "values": {"unscreened_plasma_energy_of_free_electrons_eV": 5.08, "lowest_plasmon_eV": 13.58, "interband_onset_eV": null, "reflectance_percent": {"450 nm": 65, "550 nm": 56, "633 nm": 45, "650 nm": 45}, "permittivity_at_633_nm": {"ε1": 16, "ε2": 16}, "interband_ε2": {"0.5 eV": 12, "0.75 eV": 17, "1 eV": 14, "1.25 eV": 23, "1.5 eV": 16, "2 eV": 16, "3 eV": 20, "5 eV": 12}, "colour_CIELAB": {"L*": 79, "a*": -4, "b*": -9, "C*": 10}, "sunlight_absorbed_by_an_opaque_piece_percent": 45, "daylight_through_a_10_nm_film_percent": 15, "absorption_of_a_small_sphere_in_water_um2_per_um3": {"400 to 700 nm": 7.5, "700 to 1350 nm": 5.9}, "mean_interband_ε2_from_800_to_2500_nm": 17}, "structure": {"cell": {"a": 4.056}, "sites": [["Tm", "1a", 0, 0, 0], ["Pt", "3c", 0, 0.5, 0.5]], "relaxed_in": "r²SCAN", "starting_structure": "a measured one from the Crystallography Open Database"}, "ground_state": {"method": "r²SCAN", "program": "our DFT code", "energy_above_hull_meV_per_atom": 0, "magnetic_order_without_4f_moments": "none"}, "notes_on_the_results": {"notes": ["The mean ε₁ first rises through zero at 0.99 eV, but with an ε₂ of 16 that is too damped to count as a plasmon. The lowest zero that is sharp, or has little loss, is the plasmon at 13.58 eV.", "Up to 8 eV, the mean ε₂ of the transitions between bands has local peaks of 26 at 1.3 eV, 39 at 2.5 eV and 12 at 5.0 eV. It is already over 1 at 0.3 eV, the lowest energy that is looked at, so no onset is given. A clear window, in which it stays under 1 just above the plasmon, is looked for only where the plasmon lies under 5 eV.", "Between 0.5 and 5 eV, a small sphere of it in water absorbs with its most prominent peak at 4.39 eV, where its cross-section for each volume is 50 μm² per μm³ and ε is −0.98 + 8.6i. The sphere's plasmon needs ε₁ near −3.5 and a small ε₂."]}, "run_times": {"this_property": ["Our DFT code, r²SCAN single point with independent-particle optics (4 atoms, 864 k-points, 41 empty bands): 1.8 min on 4 vCPUs (AMD EPYC)."]}}